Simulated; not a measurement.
{"formula": "Mg14CdZnO16", "space_group": "Pmmm", "property": "Seebeck coefficient against doping and temperature", "of": {"carriers": "holes"}, "method": {"name": "Boltzmann equation at a constant relaxation time, on HSE06's bands with spin–orbit coupling, as our own script fitted them to its levels and r²SCAN's", "program": "The DFT code and BoltzTraP2 26.3.1", "known_error": "In our only tests with gaps over 1 eV in r²SCAN, on three oxides and TiCoSb, whose gaps reach 2.2 eV, it fell short of all 14 measured coefficients, typically by a third. Our checks add no k-points between the lines that a note describes, so a value can occasionally be off by several times what they show, above all where many bands cross near an edge, as in a supercell."}, "notes": ["But for a few atoms, the crystal's cell is nearly 16 copies of a smaller one. The smaller cell's bands and phonon branches are folded into this one's zone, so a gap may be direct, or a state or mode lie at Γ, only by that folding.", "Each mass is that of one parabolic band with as many holes and the same conductivity or Seebeck coefficient.", "While one sign of carrier conducts, the coefficient depends on how the relaxation time changes with energy, and not on its length. The second set of values has scattering in proportion to the density of states, which in doped crystals missed measurements by more, nearly always falling short, and sometimes had the wrong sign.", "The highest power factor is sought among the dopings of 10¹⁷ to 10²¹ per cm³ that give the coefficient the carriers' own sign, and leave the Fermi level within 0.5 eV of the gap.", "Doping only moves the Fermi level in the static crystal's bands, which is crude at 10²¹ per cm³. Phonon drag and polarons are left out, and whether the crystal can be so doped or so heated isn't calculated.", "The remaining notes are on the crystal's structure and ground state.", "The gap in r²SCAN is typically 20 to 30% too narrow, by our tests."], "caution": "Some of these results are doubtful; see the notes after them.", "values": {"net_doping_per_cm3": [1e+18, 1e+19, 1e+20, 1e+21], "seebeck_coefficient_microvolt_per_K": {"300 K": [525, 327, 132, 15], "600 K": [585, 386, 189, 29], "900 K": [619, 420, 222, 43]}, "seebeck_coefficient_with_scattering_by_density_of_states_microvolt_per_K": {"300 K": [523, 325, 128, 5], "600 K": [579, 381, 183, 12], "900 K": [610, 412, 213, 24]}, "seebeck_coefficient_by_axis_microvolt_per_K": {"a": {"300 K": [526, 328, 132, 18], "600 K": [586, 388, 190, 37], "900 K": [622, 424, 226, 55]}, "b": {"300 K": [525, 326, 131, 10], "600 K": [583, 385, 187, 17], "900 K": [615, 416, 218, 24]}, "c": {"300 K": [null, null, null, null], "600 K": [null, null, null, null], "900 K": [null, null, null, null]}}, "conductivity_over_relaxation_time_1e18_per_ohm_m_s": {"300 K": [0.039, 0.39, 3.8, 31], "600 K": [0.037, 0.37, 3.7, 30], "900 K": [0.036, 0.36, 3.6, 28]}, "conductivity_over_relaxation_time_by_axis_1e18_per_ohm_m_s": {"a": {"300 K": [0.061, 0.61, 6.0, 52], "600 K": [0.06, 0.6, 5.9, 51], "900 K": [0.058, 0.58, 5.8, 50]}, "b": {"300 K": [0.055, 0.55, 5.4, 40], "600 K": [0.053, 0.53, 5.2, 38], "900 K": [0.05, 0.5, 4.9, 35]}, "c": {"300 K": [null, null, null, null], "600 K": [null, null, null, null], "900 K": [null, null, null, null]}}, "fermi_level_below_the_valence_band_top_eV": {"300 K": [-0.11, -0.04, 0.04, 0.38], "600 K": [-0.25, -0.13, 0.01, 0.38], "900 K": [-0.41, -0.23, -0.03, 0.37]}, "conductivity_mass_in_electron_masses": {"300 K": [0.73, 0.73, 0.74, 0.92], "600 K": [0.75, 0.75, 0.76, 0.95], "900 K": [0.78, 0.78, 0.79, 0.99]}, "seebeck_mass_in_electron_masses": {"300 K": [1.3, 1.3, 1.1, 0.49], "600 K": [1.0, 1.0, 0.94, 0.48], "900 K": [0.88, 0.88, 0.83, 0.48]}, "highest_power_factor_over_relaxation_time_1e10_W_per_m_K2_s": {"300 K": 6.9, "600 K": 13, "900 K": 19}, "doping_at_that_power_factor_per_cm3": {"300 K": 6e+19, "600 K": 1e+20, "900 K": 2e+20}, "seebeck_coefficient_at_that_power_factor_microvolt_per_K": {"300 K": 170, "600 K": 170, "900 K": 173}, "gap_of_these_bands_eV": 4.1}, "structure": {"cell": {"a": 4.261, "b": 8.492, "c": 8.517}, "sites": [["Mg", "1a", 0, 0, 0], ["Mg", "1e", 0, 0.5, 0], ["Mg", "2o", 0.5, 0.2507, 0], ["Mg", "2p", 0.5, 0.2558, 0.5], ["Mg", "2s", 0.5, 0, 0.2448], ["Mg", "2t", 0.5, 0.5, 0.2494], ["Mg", "4u", 0, 0.2529, 0.2471], ["Cd", "1c", 0, 0, 0.5], ["Zn", "1g", 0, 0.5, 0.5], ["O", "1b", 0.5, 0, 0], ["O", "1d", 0.5, 0, 0.5], ["O", "1f", 0.5, 0.5, 0], ["O", "1h", 0.5, 0.5, 0.5], ["O", "2m", 0, 0.2517, 0], ["O", "2n", 0, 0.264, 0.5], ["O", "2q", 0, 0, 0.2352], ["O", "2r", 0, 0.5, 0.2429], ["O", "4v", 0.5, 0.2497, 0.251]], "relaxed_in": "r²SCAN", "starting_structure": "a calculated one from the Alexandria database"}, "ground_state": {"method": "r²SCAN", "program": "dft", "energy_above_hull_meV_per_atom": 37, "magnetic_order": "none"}, "notes_on_the_results": {"notes": ["The bands are r²SCAN's, corrected by a fit to HSE06's own levels at 38 k-points. Near the edges the fit misses a point that is left out of it by about 1 meV, on average.", "The bands have a gap of 4.10 eV, against a gap of 3.12 eV in r²SCAN with spin–orbit coupling.", "Within 0.3 eV of their top, the valence bands have maxima at the zone-boundary point k = (0.5, 0, 0.5) (one valley). Here k is in the reciprocal axes of the conventional cell. Valleys with a barrier of under 15 meV between them count as one. Where two bands cross, the interpolation can make the crossing look like a valley.", "The sums count the calculated bands' states within 1.2 eV of the band edges, with BoltzTraP2's limit on the Fermi function's argument (fd._FD_XMAX) set to 60. For the second set, our script finds the mean squared velocity at each energy in bins of 0.005 meV, on up to eight randomly shifted k-meshes.", "BoltzTraP2 interpolated the bands from 362 k-points that symmetry leaves distinct, and misses further points near the edges by about 1 meV. The crystal's lattice planes lie up to 8.5 Å apart, so each k-point near a band edge was put on a line of 12 across the zone, at right angles to those planes. As a check, the sums were repeated with lines of half as many, and with a Fourier series that is smoother from one line to the next, each time with other random shifts. That changes the given tables of Seebeck coefficients and conductivities by 4% or less, with a coefficient's size taken as at least 86 μV/K and at most 500. Any that it changes by over 5%, or doesn't give, is null, as is an axis's coefficient wherever its conductivity is. So is any mass or power factor that rests on one, or itself changes by over 10%, or whose best doping isn't settled. The values along an axis are null wherever it conducts under 2% as well as the best, since the fit's errors of a few meV can exceed the bands' own dispersion along it.", "The values without an axis are for grains of all orientations side by side. It can conduct under 5% as well along c as it does at best, so the coefficient there is of little use."]}, "run_times": {"this_property": ["r²SCAN+SOC single point with band energies, 6 runs (32 atoms, 32 k-points): from 21 s (bands at 8 k-points) to 65 s (bands at 57 k-points) on 16 vCPUs (AMD EPYC), summing to 4.2 min.", "Gaussian-process model of a hybrid's correction to the bands, 3 runs: 1 s each on 4 vCPUs (AMD EPYC), summing to 3 s.", "HSE06+SOC single point with band energies, 5 runs (32 atoms, 12 k-points, bands at 6 k-points, light settings): 49 to 80 s each on 32 vCPUs (AMD EPYC), summing to 5.4 min.", "r²SCAN+SOC single point with band energies, 3 runs (32 atoms, 32 k-points): from 59 s to 2.3 min (both of those: bands at 58 k-points) on 16 vCPUs (Intel Xeon), summing to 5.3 min.", "BoltzTraP2, band interpolation and Boltzmann transport, 3 runs (32 atoms, 3 bands): from 5 s (362 irreducible k-points) to 8 s (282 irreducible k-points) on 4 vCPUs (AMD EPYC), summing to 20 s.", "BoltzTraP2, band interpolation and search for valleys (32 atoms, 3 bands, 193 irreducible k-points): 2 s on 4 vCPUs (AMD EPYC).", "Together these used 5.4 vCPU-hours."]}}